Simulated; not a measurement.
{"formula": "YScAu2Si2", "space_group": "P3m1", "property": "band gap", "method": {"name": "HSE06, without phonons or spin–orbit coupling, but for the values that name the coupling", "program": "dft", "known_error": "In our tests HSE06 closed several narrow gaps, of up to 0.3 eV, and an optical one of 0.75 eV. A zero can also be false where the real crystal has a lower symmetry."}, "values": {"band_gap_eV": 0.0, "band_gap_with_spin_orbit_eV": 0.0}, "structure": {"cell": {"a": 4.282, "c": 7.188}, "sites": [["Y", "1a", 0, 0, 0], ["Sc", "1a", 0, 0, 0.4981], ["Au", "1b", "1/3", "2/3", 0.3043], ["Au", "1c", "2/3", "1/3", 0.7581], ["Si", "1b", "1/3", "2/3", 0.6967], ["Si", "1c", "2/3", "1/3", 0.2234]], "relaxed_in": "r²SCAN", "starting_structure": "a calculated one from the Open Quantum Materials Database"}, "ground_state": {"method": "r²SCAN", "program": "dft", "energy_above_hull_meV_per_atom": 12, "band_gap_eV": 0.0, "band_gap_with_spin_orbit_eV": 0.0, "magnetic_order": "none"}, "notes_on_the_results": {"notes": ["The valence and conduction bands overlap, by at least 0.66 eV.", "When HSE06 is made self-consistent with spin–orbit coupling, any gap is still under 0.05 eV."]}, "run_times": {"this_property": ["HSE06 single point with band energies (6 atoms, 196 k-points, bands at 6 k-points): 35 s on 16 vCPUs (AMD EPYC).", "HSE06+SOC single point with band energies (6 atoms, 196 k-points, bands at 2 k-points): 4.3 min on 16 vCPUs (AMD EPYC).", "Together these used 79 vCPU-minutes."]}}